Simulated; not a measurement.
{"formula": "C15H15N5O2", "space_group": "P-1", "property": "refractive index and optical absorption", "method": {"name": "r²SCAN+rVV10 by independent particles, moved to HSE06's gap, without excitons, local fields, phonons or spin–orbit coupling", "program": "dft", "known_error": "In our tests on three crystals of molecules or rare-gas atoms the refractive index was 6 to 9% too high, partly because their relaxed cells are denser than the measured ones."}, "notes": ["Local fields, which are strong in a molecule or a molecular ion, would lower the index most along its bonds, and can halve the birefringence, though they hardly changed a carbonate's.", "The onsets rest on HSE06's gap, which is too narrow in such crystals, and leave out excitons, which lower a real edge and so take back much of that error, or reverse it. In our two tests, that gap lay 0.3 and 0.4 eV above the measured edge of absorption.", "Coordinates of k are in the reciprocal axes of the conventional cell."], "caution": "The crystal's structure or ground state is in some doubt; see the notes after the results.", "values": {"refractive_index_at_long_wavelengths": 2.06, "electronic_permittivity": 4.38, "refractive_index_at_589_nm": 3.06, "refractive_index_at_589_nm_by_polarisation": {"at 32° from a": 1.8, "at 42° from b": 2.59, "at 26° from c": 4.75}, "birefringence_at_long_wavelengths": 0.91, "birefringence_at_589_nm": 2.953, "abbe_number": null, "onset_of_direct_absorption_at_1_per_μm_eV": 2.07, "onset_above_band_gap_eV": 0.0, "onset_of_direct_absorption_at_10_per_μm_eV": 2.14, "direct_absorption_at_589_nm_per_μm": 5.7, "efficiency_of_an_ideal_solar_cell_0.5_μm_thick_by_direct_absorption_percent": 21.2}, "structure": {"cell": {"a": 6.945, "b": 9.618, "c": 11.558, "alpha": 111.57, "beta": 95.46, "gamma": 104.32}, "sites": [["C", "2i", 0.0411, 0.2462, 0.0526], ["C", "2i", 0.0584, 0.6938, 0.7445], ["C", "2i", 0.0584, 0.8025, 0.8645], ["C", "2i", 0.0469, 0.465, 0.2904], ["C", "2i", 0.1425, 0.4052, 0.0873], ["C", "2i", 0.169, 0.7467, 0.656], ["C", "2i", 0.1461, 0.5154, 0.2082], ["C", "2i", 0.2528, 0.0237, 0.4974], ["C", "2i", 0.2687, 0.1278, 0.6206], ["C", "2i", 0.2565, 0.9596, 0.267], ["C", "2i", 0.2839, 0.0755, 0.4005], ["C", "2i", 0.32, 0.2886, 0.6494], ["C", "2i", 0.3381, 0.2371, 0.4318], ["C", "2i", 0.3572, 0.344, 0.5551], ["C", "2i", 0.4006, 0.6232, 0.9342], ["H", "2i", 0.0404, 0.1627, 0.959], ["H", "2i", 0.0685, 0.7779, 0.5974], ["H", "2i", 0.0463, 0.5503, 0.3832], ["H", "2i", 0.1438, 0.9249, 0.8939], ["H", "2i", 0.1149, 0.8636, 0.2404], ["H", "2i", 0.2206, 0.6542, 0.5921], ["H", "2i", 0.2124, 0.8989, 0.4749], ["H", "2i", 0.2257, 0.6382, 0.235], ["H", "2i", 0.2426, 0.0869, 0.6952], ["H", "2i", 0.2553, 0.0141, 0.1996], ["H", "2i", 0.3008, 0.8494, 0.709], ["H", "2i", 0.2787, 0.3427, 0.8383], ["H", "2i", 0.3617, 0.2783, 0.3569], ["H", "2i", 0.3787, 0.9055, 0.2556], ["H", "2i", 0.3972, 0.4689, 0.5793], ["O", "2i", 0.4137, 0.1396, 0.9072], ["O", "2i", 0.4544, 0.1555, 0.1007], ["N", "2i", 0.2339, 0.4415, 0.9955], ["N", "2i", 0.3294, 0.3876, 0.7743], ["N", "2i", 0.3222, 0.588, 0.0267], ["N", "2i", 0.3983, 0.5393, 0.8147], ["N", "2i", 0.4837, 0.212, 0.0224]], "relaxed_in": "r²SCAN+rVV10", "starting_structure": "a measured one from the Crystallography Open Database"}, "ground_state": {"method": "r²SCAN+rVV10", "program": "dft", "energy_above_hull_meV_per_atom": 344, "magnetic_order": "none"}, "notes_on_the_results": {"notes": ["Every transition is moved up by 0.56 eV, which makes the least direct gap 2.07 eV, as in HSE06. That is also its band gap.", "The transition across r²SCAN+rVV10's least direct gap, at a point near k = (−0.23, 0.1, 0.3), is weak: its Kane energy 2|p|²/m is 0.19 eV, as a mean over polarisations. The first transition at that point whose mean Kane energy is 1 eV or more lies 0.24 eV higher. But absorption is strong just above that gap, so the transition across the least direct gap doesn't describe the edge.", "Some polarisation reaches 1 per μm at 2.07 eV, and at 2.77 eV all of them do, a spread of 0.70 eV. The first polarisation lies at 38° from c and the last at 21° from a, 89° apart.", "Up to 9 eV, the mean ε₂, smoothed by 0.1 eV, has 5 peaks, of which the lowest in energy and the most prominent are 11 at 2.4 eV, 2.3 at 2.9 eV, 2.2 at 3.3 eV and 3.4 at 6.0 eV.", "Light of 589 nm lies above the direct gap, so the index there is the real part of a complex one, which we haven't tested and which can change fast with the wavelength. The mean index doesn't rise from 656 nm to 486, where it is 2.50 and 1.62, so it has no Abbe number.", "The mean indices, the absorption, its onsets and the efficiency are from n and k averaged over the three principal polarisations, whose permittivities are the eigenvalues of the complex tensor. The electronic permittivity is the mean of those eigenvalues in the static limit, and so needn't be the mean index squared. At 589 nm the three polarisations have indices of 1.82, 2.63 and 4.73, and coefficients 4πk/λ of 1.4, 2.9 and 13 per μm. The principal polarisations aren't all linear here, so their indices differ from those of linear ones, which give the birefringence. The onsets that are given for single polarisations are for linear ones, which needn't be these. Where the polarisations differ much, a real film or powder can be far from their mean, depending on its grains' size and orientation.", "Sunlight (AM1.5G) offers 13.0 mA/cm² above the band gap of 2.07 eV, of which a film 500 nm thick on a mirror, with no reflection at its front, absorbs 13.0. With only the radiative loss of a perfect absorber with that gap, a film's efficiency would be 21.2%.", "The remaining notes are on the crystal's structure and ground state.", "Its volume ends 7% smaller than in the measured structure from which it began. The calculation leaves out thermal and zero-point expansion.", "In our tests on crystals of molecules, so narrow a gap in r²SCAN+rVV10 was typically 25 to 40% narrower than HSE06's, which may itself be too narrow."]}, "run_times": {"this_property": ["HSE06 single point with band energies (74 atoms, 18 k-points, bands at 10 k-points): 76 s on 32 vCPUs (Intel Xeon).", "r²SCAN+rVV10 single point with independent-particle optics (74 atoms, 36 k-points, 283 bands, k·p interpolation between the k-points): 61 s on 16 vCPUs (AMD EPYC).", "r²SCAN+rVV10 single point with independent-particle optics (74 atoms, 36 k-points, 1 k-point for the optics, 94 empty bands): 32 s on 16 vCPUs (AMD EPYC).", "Together these used 65 vCPU-minutes."]}}